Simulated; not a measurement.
{"film": "amorphous In–Ga–Zn oxide (In:Ga:Zn = 5:1:3)", "defect": "one added H", "method": "Plane-wave PAW DFT in VASP 6.6.1, with the potentials In_d, Ga_d_GW, Zn, O and H, at 450 eV, in a periodic amorphous cell of about 72 metal atoms, made self-consistent at the one k-point (¼, ¼, ¼). Each run begins with a rough one in PBEsol, which in a charged cell gives a BRMIX warning, as it starts from neutral atoms. Every run is a single point at a structure that r²SCAN relaxed in our DFT code, in a cell that a learned potential had quenched. A defect's structure is a minimum from a search about one site. It needn't be the lowest there, nor its charge the stable one. The cell has one defect for about 100 O, and a uniform background cancels any charge. Its O are matched to the perfect film's by the least movement, which also names any vacant site, and a distance from the defect is from the nearest of that site and its H. r²SCAN and LAK are meta-GGAs, and HSE06 is a screened hybrid. A shift is a core electron's binding energy, as XPS sees it, less its element's mean in the perfect cell. An initial-state shift has no hole, and is that of the depth of r²SCAN's 1s level, for the metals too. A shift with the hole comes from the cost in total energy of taking an electron from one atom's O 1s, In 3d, Ga 2p or Zn 2p shell and out of the cell, while the valence electrons relax, without spin, and the atoms and the other core electrons are held. That cost less the 1s level's depth is set against its mean over eight O, or two atoms of that metal, drawn at random from the perfect cell, and the difference is added to the initial-state shift. A defect's cell is aligned with the perfect one on the levels of the half of the atoms that lie furthest from the defect. The atoms described are any hydroxyl's O, the nearest metal to any H on metal and, where electrons are trapped, the nearby metal or pair of metals whose spheres gain most s electrons in r²SCAN. Beside an H, those must also match the metals that hold the electrons in our DFT code. If that leaves no O or no metal, the most changed one is added, which is that within 4 Å whose 1s level the defect moves most, up or down. In, Ga and Zn count as bonded to O within 2.65, 2.35 and 2.5 Å, and to H within 2.45, 2.2 and 2.25, and H to O within 1.3.", "film's_making": "The film is modelled by 6 cubic, periodic and stoichiometric cells of 168 atoms, with no surface and no hydrogen of their own. A learned potential cooled each from a melt, at 10 K/ps from 1,900 to 700 K, at no pressure. 2 more of this film's cells were dropped for beginning to crystallise. r²SCAN relaxed the cells to zero pressure, though a cube keeps a shear stress of about 1 GPa, and aged them: it put a vacancy (neutral, and +2) or a proton at each O, or a hydride beside each metal atom, relaxed, undid that and relaxed again, and kept any form that was over 0.04 eV lower with no O–O or metal–metal bond. A wider search can still find lower ones. A sputtered or ALD film isn't made so, and its structure may differ.", "known_errors": "An initial-state shift can have the wrong sign beside a defect: in our first 450 or so defects, r²SCAN's hole added 0.4 to 1.0 eV at a hydroxyl, and took 0.3 to 1.0 eV from a metal with trapped electrons, 0.2 ± 0.1 from a hydride's metal and 0.1 ± 0.2 from an O beside a vacancy. Beside a charged defect that was alone, with no free carriers, the shifts would be roughly 0.2 eV higher for each positive charge and lower for each negative one, which can be 100% of them, and that isn't added. The few drawn atoms leave the zero of the shifts with a hole unsure by about 0.04 eV, or 8% of a shift of 0.5 eV. In five defects' cells, a cutoff of 600 eV or four k-points moved r²SCAN's shifts by at most 0.01 eV, or 2% of their mean size. Between gases, such shifts were within about 5% of those of PySCF with all electrons, though each metal had only two or three gases. No larger cell was tried, and no second code has repeated a film.", "lab_check": "Against hydroxyls' measured O 1s shifts in eight crystalline hydroxides and oxyhydroxides, r²SCAN's were 14% (0.16 eV) off on average, mostly too small, which passes our bar of 25%. LAK's and HSE06's were 12% off. In amorphous InGaZnO₄, ZnGa₂O₄ and ZnAl₂O₄, seven separations of O 1s from a metal's line, less the same in that metal's own oxide, were 92% (0.23 eV) off in r²SCAN, which misses that bar, though the sources themselves scatter by 0.1 to 0.3 eV. The shifts of metal–metal bonds in GaSe and InSe had the right sign and were 33% too small, but are too few for a test. No shift at a vacancy or a hydride was checked.", "series": "XPS shifts: added H atoms in amorphous In–Ga–Zn oxide (In:Ga:Zn = 5:1:3)", "cell": {"name": "cell 4, site 101", "atoms_with_no_defect": "In40 Ga8 Zn24 O96", "side_Å": 13.02, "film's_density_g/cm³": 6.31}, "charge": "−1", "hydrogen_is": "H on metal", "atoms_within_4_Å_of_the_defect_or_described_below,_by_their_numbers_in_this_cell,_xyz_in_Å": "H 168: 0.00 0.00 0.00; In 29: -1.28 -1.08 0.74; Zn 69: -0.79 0.42 -1.64; In 21: 0.53 1.88 1.15; O 147: -0.05 2.14 -0.94; O 101: 0.60 -2.21 0.75; O 152: 0.04 -1.41 -2.06; Ga 45: 1.37 -1.92 -0.91; O 85: 1.66 0.36 1.94; O 163: -2.53 0.24 -0.65; O 142: -1.30 1.02 2.04; O 94: 2.87 -0.86 -0.93; Zn 60: 1.86 2.27 -1.64; O 114: 2.59 2.28 0.18; In 26: 3.39 0.33 0.71; O 137: -2.35 -2.63 -0.36; O 95: -2.23 -1.57 2.51; Zn 62: 1.65 -1.10 3.13; Zn 56: -1.28 -2.86 -2.00; O 109: -0.92 0.56 -3.60; O 158: 2.20 0.95 -3.13; Zn 59: -1.42 -0.11 3.68", "about_this_form": ["This form came from a search for H on metal, which usually isn't the lowest at this charge: in r²SCAN a hydroxyl beside a metal–metal bond is often lower."], "atoms": [{"line": "O 1s of atom 152", "is": "the most changed O within 4 Å", "neighbours_(and_how_many_O_each_metal_has)": "Ga at 1.83 Å (4 O), Zn at 1.96 Å (4 O), Zn at 2.05 Å (4 O), In at 2.48 Å (6 O)", "from_the_defect_Å": 2.5, "in_the_perfect_film": "Ga at 1.83 Å (4 O), Zn at 1.98 Å (4 O), Zn at 2.01 Å (4 O), In at 2.31 Å (6 O)", "moved_from_there_Å": 0.77, "initial-state_shift_in_r²SCAN_eV": -0.2, "of_which_the_change_from_the_perfect_film_eV": -0.48, "shift_with_the_hole_eV": {"r²SCAN": -0.11, "LAK": -0.14, "HSE06": -0.14}}, {"line": "In 3d of atom 29", "is": "the nearest metal to an H on metal", "neighbours": "O at 2.07, 2.18, 2.19, 2.29 and 2.47 Å; H at 1.83 Å; nearest metal Zn at 2.86 Å", "from_the_defect_Å": 1.83, "in_the_perfect_film": "O at 2.09, 2.18, 2.19, 2.23, 2.31 and 2.35 Å; nearest metal Zn at 2.99 Å", "moved_from_there_Å": 0.11, "initial-state_shift_in_r²SCAN_eV": 0.19, "of_which_the_change_from_the_perfect_film_eV": -0.19, "shift_with_the_hole_eV": {"r²SCAN": 0.02, "LAK": 0.02, "HSE06": -0.01}}], "other_atoms_within_4_Å": {"columns": "the atom (and its neighbours), its distance from the defect in Å, its initial-state shift in r²SCAN, and the change in that from the perfect film, in eV", "rows": ["Zn 69 (4 O and 1 H, was 4 O) 1.87 -0.08 0.00", "In 21 (5 O and 1 H, was 5 O) 2.27 0.16 -0.02", "O 147 (In2Zn2) 2.34 0.07 -0.28", "O 101 (In2Ga, was In2GaZn) 2.41 -0.14 -0.32", "Ga 45 (4 O) 2.53 -0.19 -0.28", "O 85 (In2Zn) 2.58 -0.80 -0.04", "O 163 (In2Zn2) 2.62 -0.17 -0.20", "O 142 (In2GaZn) 2.62 0.10 -0.32", "O 94 (In2Ga) 3.14 0.14 -0.07", "Zn 60 (4 O) 3.36 -0.32 -0.07", "O 114 (In3Zn) 3.45 -0.15 0.04", "In 26 (5 O, was 6 O) 3.48 -0.33 0.09", "O 137 (In2Zn2) 3.54 -0.13 0.05", "O 95 (In3Zn) 3.71 0.12 0.04", "Zn 62 (4 O, was 5 O) 3.71 -0.10 0.17", "Zn 56 (4 O) 3.72 -0.11 -0.20", "O 109 (In2GaZn) 3.76 0.18 -0.22", "O 158 (In2Zn2) 3.94 0.27 0.05", "Zn 59 (4 O) 3.95 0.10 -0.09"]}, "initial-state_shifts_in_r²SCAN_of_the_cell's_96_O": {"mean_change_from_the_perfect_film_of_the_12_within_4_Å_eV": -0.15, "greatest_eV": {"here": 0.88, "at_the_same_sites_in_the_perfect_film": 0.92}, "number_over_+0.8_eV": {"here": 1, "at_the_same_sites_in_the_perfect_film": 1}}, "rough_addition_to_the_shifts_beside_the_defect_if_it_were_alone,_with_no_background_or_free_carriers,_as_a_point_charge_in_the_film's_calculated_static_permittivity_eV": -0.18, "mean_seconds_for_one_hole_on_16_vCPUs,_with_the_last_two_starting_from_r²SCAN's_orbitals": {"the start in PBEsol": 251, "r²SCAN": 398, "LAK": 524, "HSE06": 2562}, "run_times": ["r²SCAN ground state, with core levels and field gradients, in VASP, 2 runs (168 to 169 atoms): 646 to 879 s each on 16 vCPUs (AMD EPYC).", "single points with a core hole in r²SCAN, then LAK, then HSE06, in VASP, 2 runs (169 atoms): 3,430 to 4,043 s each on 16 vCPUs (AMD EPYC, Intel Xeon).", "LAK ground state, with core levels and field gradients, in VASP (169 atoms): 848 s on 16 vCPUs (AMD EPYC).", "HSE06 ground state, with core levels and field gradients, in VASP (169 atoms): 2,886 s on 16 vCPUs (AMD EPYC)."]}